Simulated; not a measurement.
{"formula": "YMg3Co8", "space_group": "R3m", "property": "magnetic ground state among collinear orders", "method": {"name": "r²SCAN", "program": "dft", "known_error": "On metals of V to Ni other than oxides and halides in our tests, it told rightly whether a magnet has a net moment or is an antiferromagnet in 82 of 96, made strong magnets' net moments 14% too large on average, and gave moments to 13 of 22 that have no magnetic order. Its competing phases and elements may have used any of our builds. Put on one zero, their energies agreed within 0.13 meV per atom in nine of ten, but about one magnetic run in fifty ended in another state."}, "notes": ["The moments are spins alone, and a site's is that within a sphere whose radius is about 0.4 of its atom's shortest bond.", "A label such as Mg1 counts that element's sites, in the structure's order.", "Moments that are too large can reverse the polarisation's sign, as they do in iron.", "r²SCAN puts the magnetic metals Cr, Fe and Co too low in energy beside many of their compounds, so one that has been made can seem unstable, most of all where that element is among its competing phases.", "In our tests r²SCAN made most magnetic metals' net moments too large, a few by over half. A weak moment can be several times too large, and even a large one may not be real."], "caution": "Some of these results are doubtful; see the notes after them.", "values": {"magnetic_order": "ferromagnetic", "kind_of_order_is_decided_in_this_method": true, "net_moment_μB_per_formula_unit": 12.13, "magnetisation_T": 0.85, "site_moments_μB": {"Y": -0.28, "Mg1": -0.09, "Mg2": -0.11, "Mg3": -0.1, "Co1": 1.76, "Co2": 1.84, "Co3": 1.8, "Co4": 1.8}, "spin_polarisation_at_fermi_level_percent": -62, "list_of_orders": [{"order": "parallel spins", "energy_meV_per_magnetic_atom": 0}, {"order": "spins opposed in none of the Co2–Co4 pairs at 2.41 Å, none of the Co2–Co3 pairs at 2.44 Å, none of the Co1–Co4 pairs at 2.45 Å and all of the Co1–Co3 pairs at 2.50 Å", "energy_meV_per_magnetic_atom": 52}, {"order": "spins opposed in none of the Co2–Co4 pairs at 2.41 Å, all of the Co2–Co3 pairs at 2.44 Å, none of the Co1–Co4 pairs at 2.45 Å and none of the Co1–Co3 pairs at 2.50 Å", "energy_meV_per_magnetic_atom": 53}, {"order": "spins opposed in all of the Co2–Co4 pairs at 2.41 Å, none of the Co2–Co3 pairs at 2.44 Å, none of the Co1–Co4 pairs at 2.45 Å and none of the Co1–Co3 pairs at 2.50 Å", "energy_meV_per_magnetic_atom": 73}]}, "structure": {"cell": {"a": 4.908, "c": 23.99}, "sites": [["Y", "3a", 0, 0, 0], ["Mg", "3a", 0, 0, 0.1287], ["Mg", "3a", 0, 0, 0.4995], ["Mg", "3a", 0, 0, 0.6207], ["Co", "3a", 0, 0, 0.312], ["Co", "3a", 0, 0, 0.8139], ["Co", "9b", 0.1655, 0.8345, 0.3982], ["Co", "9b", 0.1685, 0.8315, 0.8946]], "relaxed_in": "r²SCAN", "starting_structure": "a calculated one from the Alexandria database"}, "ground_state": {"method": "r²SCAN", "program": "dft", "energy_above_hull_meV_per_atom": 28}, "notes_on_the_results": {"notes": ["By their coarse meshes of k-points, the list's energies can be several meV off.", "The polarisation is averaged over about 0.1 eV, and is negative since it favours the minority spin.", "The opposed moments on Y are too small to count in the order's name, and over 0.5 μB they would make it ferrimagnetic.", "This is the lowest state found from 21 collinear starts. The list's distances and energies, per Co, are from rougher runs with fewer k-points, on the structure relaxed from parallel spins. With the two compared states relaxed and with the full k-points, the best other state of short period (spins opposed in none of the Co2–Co4 pairs at 2.41 Å, all of Co2–Co3 at 2.44 Å, none of Co1–Co4 at 2.45 Å and all of Co1–Co3 at 2.50 Å) lies 68 meV per Co higher. An order that turns over less often, as with two layers up and two down, or unevenly, as with one spin in four, lies closer to parallel spins, at +45 meV per Co with the full k-points, but isn't counted as the best other state. At least one more order whose period is longer than the shortest in its direction lies closer too, and isn't counted either. The list leaves out further states, from +57 up."]}}